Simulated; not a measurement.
{"material": "amorphous SiO₂/largely crystalline HfO₂ with an oxide layer of Ti", "family": "dipole layers between amorphous silica and largely crystalline hafnia", "design": {"dopant": "Ti", "codopant": null, "share": 50}, "added_cations_1e14_per_cm2": {"Ti": 7.26}, "method": "Learned potentials made this structure. NEP89 quenched the two films, and PET-MAD relaxed them, and then, with every mass set to 25 u, melted the middle of the stack at 5000 K, held it at 3200 K for 4.5 ps, cooled it to 1400 K in 9 ps and then to 100 K, and relaxed it. r²SCAN at 500 eV (PAW, Γ point, dipole correction) then relaxed it for up to 12 steps, towards 0.12 eV/Å. Atoms tagged 0 stayed where the potentials put them, and those tagged 2 moved as one body. The undoped stacks' and crystalline oxides' values were calculated beforehand in the DFT code, with the same PAW files. A threshold shift is the vacuum step of a blank, which is the same stack with a layer of HfO₂, less this stack's.", "check_against_measurements": "This method missed its check: for six elements, differences between mean shifts were 0.32 V off, where 0.25 was allowed and predicting no change gives 0.44. That supports a large change's direction, and not its size. The other quantities are unchecked. Measured with Ti alone, in other stacks: about +0.25 V for 1 nm of its oxide (Maeng et al., Applied Physics Letters 96, 082905, 2010).", "limits": "There is no silicon channel, gate metal or fixed charge, and the layer was put at the interface by hand. The potentials have no explicit long-range electrostatics. PET-MAD's energies favour large dipoles more than r²SCAN's do, so it probably exaggerates differences between layers. The slab's free faces can set its gap. The melt's height is fixed by an assumed volume for each oxide, which the added thickness mostly repeats.", "note": "This is one small glass. Its step scatters from glass to glass by 0.6 to 1.2 V, depending on the layer, so only the mean of many is a prediction. A state's shares are as the DFT code divides it among the atoms, and another division would give other shares.", "zero_of_the_shifts": "The blank only adds HfO₂ to HfO₂, which should shift nothing, yet its vacuum step lies 0.26 ± 0.05 V from that of the stack with no layer, for an unknown cause. So the zero of these shifts is unsure by about that much, and those from the blank were mostly more negative than the measured ones. This layer's mean shift is negative from the blank and positive from the stack with no layer, so the calculation doesn't show which way it moves a threshold.", "threshold_shift_of_all_cells_V": {"mean": -0.029, "standard_error": 0.062, "cells": 127, "mean_from_the_stack_with_no_layer": 0.234}, "r2SCAN": {"vacuum_step_hafnia_less_silica_eV": -1.956, "slab_gap_eV": 2.983, "highest_filled_state_shares": {"Si": 0.05, "O": 0.95, "Hf": 0.0, "Ti": 0.0}, "lowest_empty_state_shares": {"Si": 0.0, "O": 0.2, "Hf": 0.04, "Ti": 0.76}, "threshold_shift_V": 0.103, "largest_force_left_eV_per_angstrom": 0.09, "dopants": {"Ti": {"effective_coordination_number": 4.27, "oxygen_bond_angstrom": 1.86, "share_of_its_oxygens_on_Si": 0.38, "share_of_its_oxygens_on_Hf": 0.56}}, "Si_O_Si_bridges": 41, "oxygens_on_one_Si": 14, "O_O_bonds": 0}, "structure_from_the_learned_potentials": {"cell_angstrom": [10.5, 10.5, 29.0], "elements": "Si Si Si O O O O O Si O O O O O O O O O Si O Si O O O Si O O O O O Si O Si O O Si Si O Si Si Si O O O Si O O O Si O O Si O Si Si O O O O O O O O Si O O O Si Si O Si Si Hf O O Hf Hf O Hf O O O O O O Hf O Hf O Hf Hf O O Hf Hf O O O O Hf O O Hf O O O O Hf Hf Hf O Hf O O O O O Hf O O O O O Hf O Hf Hf O Hf O O O Hf O Hf O O O O O Hf O O O O O O Ti Ti O Ti O O O O O O Ti Ti O O Ti O O O Ti O Ti", "tags": "101000110010010110110100101010110101100011110110011011010001100101011000122122212221121222221212122211121121112211112121112121221111222221211121111111111111111111111111", "positions_angstrom": [[4.829, 8.674, 11.378], [5.356, 6.507, 5.942], [5.444, 1.823, 9.273], [4.18, 5.397, 5.781], [1.628, 4.806, 5.71], [1.114, 8.47, 7.876], [4.755, 2.916, 10.232], [3.186, 8.651, 15.329], [8.049, 5.33, 6.154], [6.78, 2.412, 8.607], [1.951, 10.377, 12.583], [6.089, 2.103, 6.09], [2.906, 4.525, 8.006], [3.257, 3.376, 12.303], [0.042, 10.028, 6.078], [7.757, 10.397, 18.336], [7.642, 6.45, 15.477], [6.75, 5.894, 5.349], [2.743, 5.651, 9.212], [6.007, 9.587, 12.13], [1.043, 8.726, 6.284], [5.372, 7.962, 9.985], [2.514, 9.02, 5.725], [9.442, 9.755, 8.41], [0.669, 1.728, 9.549], [4.476, 9.098, 7.628], [3.521, 9.452, 10.806], [7.927, 3.803, 6.662], [0.514, 10.315, 14.853], [8.487, 1.21, 6.859], [0.336, 4.683, 10.415], [1.989, 0.961, 10.11], [0.017, 8.71, 9.034], [0.99, 4.785, 11.924], [3.513, 2.834, 6.068], [1.33, 0.748, 13.81], [8.936, 6.361, 14.542], [0.571, 7.324, 5.624], [4.574, 1.642, 6.442], [4.758, 7.742, 8.462], [4.777, 3.068, 11.849], [0.869, 3.298, 9.781], [5.929, 0.662, 10.273], [7.456, 1.466, 12.406], [0.358, 5.767, 6.063], [1.236, 5.872, 9.728], [0.859, 9.143, 10.37], [5.62, 6.753, 7.525], [9.351, 6.058, 8.588], [3.41, 5.332, 10.688], [9.329, 4.988, 9.83], [4.083, 9.208, 6.048], [6.016, 3.984, 12.329], [2.617, 4.847, 12.054], [9.804, 0.37, 7.282], [9.571, 7.458, 9.35], [4.896, 7.964, 5.323], [0.142, 5.61, 7.684], [4.504, 1.344, 8.046], [9.265, 10.194, 12.71], [3.036, 5.657, 13.383], [0.369, 1.413, 7.986], [4.37, 0.25, 5.624], [3.855, 5.292, 14.734], [9.456, 5.36, 5.327], [9.587, 7.789, 14.264], [3.315, 7.041, 8.629], [2.048, 10.085, 10.981], [6.179, 0.671, 11.888], [8.207, 6.273, 7.474], [3.06, 4.377, 6.382], [7.349, 2.369, 7.071], [5.141, 2.945, 18.33], [9.798, 5.113, 23.621], [6.301, 7.92, 23.676], [8.052, 8.806, 19.515], [1.051, 9.071, 23.245], [9.8, 10.363, 23.622], [8.049, 3.821, 23.25], [4.581, 10.09, 17.87], [1.05, 7.602, 21.855], [1.048, 5.077, 21.663], [2.798, 5.114, 23.616], [0.95, 5.218, 18.414], [5.453, 4.876, 17.71], [2.8, 1.238, 22.146], [10.101, 5.512, 15.398], [8.052, 9.07, 23.249], [6.296, 2.671, 23.677], [6.299, 1.234, 22.152], [1.049, 3.822, 23.244], [8.047, 2.35, 21.863], [5.91, 1.306, 19.737], [2.8, 6.488, 22.146], [8.275, 1.863, 19.109], [4.558, 10.327, 21.664], [4.34, 7.215, 17.966], [2.8, 7.924, 23.672], [4.555, 5.078, 21.665], [4.55, 3.821, 23.247], [2.98, 0.802, 20.08], [2.63, 6.392, 20.08], [1.161, 0.122, 19.416], [8.05, 7.6, 21.86], [2.294, 8.86, 19.256], [1.719, 0.095, 17.392], [8.049, 5.074, 21.666], [4.426, 5.732, 19.404], [8.085, 5.23, 19.385], [4.426, 1.895, 15.113], [4.552, 7.602, 21.858], [9.797, 1.235, 22.149], [2.442, 1.454, 14.834], [8.868, 2.155, 17.304], [6.974, 3.444, 19.256], [6.306, 6.101, 20.077], [8.049, 10.325, 21.667], [6.266, 6.61, 16.808], [6.299, 5.112, 23.624], [8.194, 3.393, 14.758], [1.35, 7.346, 17.238], [9.051, 3.347, 11.931], [1.048, 10.327, 21.662], [0.988, 3.834, 19.786], [9.803, 7.923, 23.672], [3.112, 8.734, 17.352], [4.553, 9.071, 23.247], [1.047, 2.35, 21.855], [0.931, 7.304, 19.235], [1.281, 2.209, 18.693], [6.099, 9.077, 20.007], [9.678, 6.459, 20.042], [6.301, 6.485, 22.15], [4.55, 2.352, 21.857], [9.799, 6.486, 22.148], [6.3, 10.361, 23.625], [2.801, 10.364, 23.615], [9.844, 1.039, 20.064], [2.798, 2.674, 23.67], [4.953, 1.577, 12.603], [6.534, 10.377, 16.538], [0.344, 1.851, 13.18], [9.8, 2.673, 23.674], [10.178, 8.968, 19.36], [3.658, 3.849, 19.34], [4.895, 6.486, 15.104], [2.697, 5.284, 15.907], [9.16, 3.639, 16.269], [1.746, 1.906, 16.865], [9.55, 3.656, 19.753], [1.082, 5.521, 16.54], [8.089, 10.216, 15.414], [8.44, 4.83, 17.452], [4.42, 7.922, 12.767], [9.892, 1.215, 10.402], [7.643, 7.323, 18.277], [0.633, 3.411, 16.392], [4.722, 8.504, 14.531], [9.371, 1.481, 12.092], [3.484, 2.396, 16.961], [5.928, 8.49, 16.117], [9.418, 9.588, 14.345], [5.884, 1.848, 16.66], [4.565, 3.838, 14.742], [8.443, 5.624, 13.195], [7.789, 3.931, 13.001], [5.159, 10.489, 14.876], [4.818, 10.312, 19.714]]}, "structure_after_r2SCAN": {"cell_angstrom": [10.5, 10.5, 29.0], "elements": "Si Si Si O O O O O Si O O O O O O O O O Si O Si O O O Si O O O O O Si O Si O O Si Si O Si Si Si O O O Si O O O Si O O Si O Si Si O O O O O O O O Si O O O Si Si O Si Si Hf O O Hf Hf O Hf O O O O O O Hf O Hf O Hf Hf O O Hf Hf O O O O Hf O O Hf O O O O Hf Hf Hf O Hf O O O O O Hf O O O O O Hf O Hf Hf O Hf O O O Hf O Hf O O O O O Hf O O O O O O Ti Ti O Ti O O O O O O Ti Ti O O Ti O O O Ti O Ti", "tags": "101000110010010110110100101010110101100011110110011011010001100101011000122122212221121222221212122211121121112211112121112121221111222221211121111111111111111111111111", "positions_angstrom": [[4.783, 8.546, 11.362], [5.356, 6.507, 5.942], [5.454, 1.783, 9.262], [4.18, 5.397, 5.781], [1.628, 4.806, 5.71], [1.114, 8.47, 7.876], [4.682, 2.814, 10.214], [2.865, 8.161, 15.186], [8.049, 5.33, 6.154], [6.78, 2.412, 8.607], [1.801, 10.198, 12.558], [6.089, 2.103, 6.09], [2.906, 4.525, 8.006], [3.042, 3.198, 12.183], [0.042, 10.028, 6.078], [7.352, 9.908, 18.162], [7.425, 6.194, 15.423], [6.75, 5.894, 5.349], [2.735, 5.642, 9.206], [5.93, 9.463, 12.105], [1.043, 8.726, 6.284], [5.371, 7.906, 9.972], [2.514, 9.02, 5.725], [9.442, 9.755, 8.41], [0.654, 1.69, 9.55], [4.476, 9.098, 7.628], [3.5, 9.39, 10.826], [7.927, 3.803, 6.662], [0.154, 10.145, 14.741], [8.487, 1.21, 6.859], [0.299, 4.652, 10.349], [1.962, 0.91, 10.134], [0.017, 8.71, 9.034], [0.854, 4.716, 11.882], [3.513, 2.834, 6.068], [1.039, 0.527, 13.707], [8.701, 6.088, 14.467], [0.571, 7.324, 5.624], [4.574, 1.642, 6.442], [4.758, 7.742, 8.462], [4.585, 2.901, 11.822], [0.849, 3.261, 9.754], [5.929, 0.6, 10.248], [7.289, 1.346, 12.464], [0.358, 5.767, 6.063], [1.221, 5.853, 9.717], [0.845, 9.076, 10.371], [5.62, 6.753, 7.525], [9.351, 6.058, 8.588], [3.344, 5.254, 10.696], [9.296, 4.964, 9.8], [4.083, 9.208, 6.048], [5.773, 3.843, 12.35], [2.48, 4.712, 11.995], [9.804, 0.37, 7.282], [9.57, 7.454, 9.348], [4.896, 7.964, 5.323], [0.142, 5.61, 7.684], [4.504, 1.344, 8.046], [9.084, 9.98, 12.512], [2.858, 5.429, 13.38], [0.369, 1.413, 7.986], [4.37, 0.25, 5.624], [3.614, 4.894, 14.701], [9.456, 5.36, 5.327], [9.405, 7.504, 14.199], [3.315, 7.041, 8.629], [2.022, 10.012, 10.962], [6.055, 0.54, 11.868], [8.207, 6.273, 7.474], [3.06, 4.377, 6.382], [7.349, 2.369, 7.071], [4.752, 2.458, 18.19], [9.328, 4.486, 23.45], [5.831, 7.293, 23.506], [7.603, 8.364, 19.415], [0.581, 8.444, 23.074], [9.33, 9.736, 23.451], [7.578, 3.194, 23.079], [4.093, 9.614, 17.7], [0.58, 6.975, 21.684], [0.578, 4.45, 21.492], [2.328, 4.487, 23.446], [0.498, 4.688, 18.212], [5.107, 4.404, 17.574], [2.33, 0.611, 21.976], [9.802, 5.127, 15.282], [7.581, 8.444, 23.079], [5.826, 2.044, 23.506], [5.828, 0.608, 21.981], [0.579, 3.195, 23.074], [7.577, 1.723, 21.692], [5.423, 0.784, 19.571], [2.33, 5.861, 21.976], [7.907, 1.389, 18.908], [4.088, 9.7, 21.493], [3.938, 6.743, 17.808], [2.33, 7.297, 23.501], [4.085, 4.451, 21.494], [4.08, 3.194, 23.076], [2.504, 0.232, 19.916], [2.153, 5.812, 19.903], [0.699, -0.432, 19.233], [7.58, 6.974, 21.69], [1.837, 8.311, 19.097], [1.301, -0.43, 17.227], [7.578, 4.447, 21.496], [3.986, 5.247, 19.201], [7.646, 4.71, 19.237], [4.132, 1.484, 14.996], [4.082, 6.975, 21.688], [9.327, 0.608, 21.979], [2.148, 1.154, 14.741], [8.496, 1.666, 17.099], [6.579, 2.908, 19.103], [5.84, 5.536, 19.929], [7.579, 9.698, 21.496], [5.987, 6.164, 16.708], [5.829, 4.485, 23.453], [7.918, 3.078, 14.613], [0.954, 6.832, 17.071], [8.824, 3.166, 11.773], [0.578, 9.7, 21.492], [0.578, 3.319, 19.598], [9.332, 7.296, 23.502], [2.674, 8.226, 17.2], [4.083, 8.444, 23.077], [0.577, 1.723, 21.685], [0.477, 6.759, 19.066], [0.826, 1.671, 18.529], [5.64, 8.56, 19.807], [9.289, 5.831, 19.899], [5.831, 5.858, 21.98], [4.08, 1.725, 21.687], [9.329, 5.859, 21.978], [5.83, 9.734, 23.455], [2.331, 9.737, 23.445], [9.381, 0.449, 19.894], [2.327, 2.047, 23.5], [4.766, 1.39, 12.554], [6.257, 9.963, 16.351], [0.129, 1.691, 13.078], [9.33, 2.046, 23.503], [9.729, 8.406, 19.202], [3.226, 3.357, 19.122], [4.685, 6.058, 15.048], [2.46, 4.827, 15.865], [8.836, 3.198, 16.142], [1.383, 1.393, 16.718], [9.142, 3.093, 19.563], [0.78, 5.03, 16.383], [7.744, 9.882, 15.146], [8.024, 4.357, 17.295], [4.364, 7.677, 12.669], [9.855, 1.134, 10.335], [7.269, 6.792, 18.262], [0.294, 2.928, 16.221], [4.451, 8.097, 14.481], [9.191, 1.334, 11.979], [3.132, 1.854, 16.866], [5.651, 8.084, 16.074], [9.135, 9.307, 14.129], [5.558, 1.414, 16.521], [4.281, 3.425, 14.657], [8.206, 5.391, 13.105], [7.565, 3.704, 12.884], [4.819, 10.053, 14.749], [4.339, 9.793, 19.517]]}, "run_times": ["melt and quench of 2 cells with the learned potential PET-MAD, 64 runs (168 atoms): 2,288 to 5,323 s each on 4 vCPUs (AMD EPYC, Intel Xeon).", "r²SCAN relaxation, 128 runs (168 atoms): 71 to 881 s each on 16 vCPUs (AMD EPYC, Intel Xeon).", "HSE06 single point, 4 runs (168 atoms): 429 to 846 s each on 16 vCPUs (AMD EPYC, Intel Xeon)."]}